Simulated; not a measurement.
{"formula": "ZnTiO3", "space_group": "R3c", "property": "thermal expansion", "method": {"name": "the quasi-harmonic approximation to first order (Grüneisen's relation), by finite displacements in r²SCAN", "program": "The DFT code for the forces and stresses, with our own scripts for the phonons and their sums", "known_error": "In our test of r²SCAN on 31 insulators without moments, mostly simple and all bonded in three dimensions, the mean coefficient near 300 K was typically 9% from the measured one, and nine in ten were within 20%, while the seven whose axes were compared, all uniaxial, were typically 1 × 10⁻⁶/K off along an axis and 4 at worst, which a crystal that expands more may exceed."}, "notes": ["The phonons are frozen waves at 2 special wavevectors, in supercells of up to 40 atoms, with the crystal pulled and pushed by up to 0.8%.", "The modes and the stiffness are kept as at 0 K, so above 300 K a real crystal's coefficient usually rises further than these do.", "The full quasi-harmonic approximation, which lets the crystal soften as it swells and here, as a simplification, takes each frequency as a straight line in the strain, tends to overshoot in insulators.", "The listed modes are at the volume of 0 K, and their Grüneisen parameters are for pressure from all sides. A single mode's is less sure than a group's, above all at a low frequency.", "Left out are defects, melting and other changes of phase, and any anharmonicity beyond the modes' shift with strain.", "A mean coefficient is over the directions, and at one temperature unless a range is named. The bulk moduli are Reuss's bound. Those at 0 and 300 K are the static lattice's at those temperatures' volumes, so they have only the softening that comes from swelling. The modes are grouped by frequency, and their Grüneisen parameters are weighted by heat capacity. Those, the thermal pressures and any compliances are at the volume of 0 K with zero-point motion, and the mean coefficient is the thermal pressure over three times the modulus there.", "Wavevectors q are in the reciprocal axes of the conventional cell.", "The remaining notes are on the crystal's structure and ground state.", "A real form can lie above another if it is made at high pressure or temperature. DFT can also misrank two forms, as r²SCAN puts rutile above anatase, and hcp Co above bcc.", "In a wide-gap oxide of Ti, V, Nb, Ta, Mo or W, the gap in r²SCAN is typically 0 to 15% below the measured edge of absorption, by our tests."], "values": {"mean_linear_expansion_at_300_K_1e-6_per_K": 7.8, "expansion_by_axis_at_300_K_1e-6_per_K": {"a": 8.3, "b": 8.3, "c": 6.9}, "thermal_pressure_by_axis_at_300_K_MPa_per_K": {"a": 4.9, "b": 4.9, "c": 3.7}, "compliances_at_0_K_per_TPa": {"S11 + S12": 2.53, "S13": -1.12, "S33": 4.8}, "mean_linear_expansion_by_temperature_1e-6_per_K": {"100 K": 3.2, "200 K": 6.3, "300 K": 7.8, "400 K": 8.5, "500 K": 8.9, "700 K": 9.3, "1000 K": 9.5, "1300 K": 9.6}, "mean_linear_expansion_from_300_to_1000_K_1e-6_per_K": 9.1, "fully_quasi_harmonic_expansion_at_300_K_1e-6_per_K": 8.1, "mean_gruneisen_parameter_at_300_K": 1.4, "mean_frequency_by_third_of_the_modes_cm-1": {"lowest": 160, "middle": 326, "highest": 567}, "gruneisen_parameter_by_third_of_the_modes": {"lowest": 1.4, "middle": 1.6, "highest": 1.2}, "part_of_mean_expansion_by_third_of_the_modes_1e-6_per_K": {"lowest": 3.1, "middle": 3.1, "highest": 1.6}, "thermal_pressure_at_300_K_MPa_per_K": 4.4, "zero_point_swelling_percent_of_volume": 0.68, "volume_at_300_K_Å3_per_atom": 10.37, "density_at_300_K_g_per_cm3": 5.17, "static_bulk_modulus_GPa": 192, "bulk_modulus_at_0_K_GPa": 186, "bulk_modulus_at_300_K_GPa": 182, "heat_capacity_at_constant_pressure_at_300_K_J_per_K_mol_atoms": 19.6, "specific_heat_at_300_K_J_per_g_K": 0.606, "calculated_wavevectors": [{"at": "q = (0, 0, 3/4)", "percent_of_zone": 25.0, "modes_as_cm-1_and_gruneisen_parameter": [[64, 2.8], [64, 2.8], [120, 1.3], [124, 1.5], [141, 1.8], [141, 1.8], [180, 1.13], [210, 1.7], [210, 1.7], [253, 1.56], [253, 1.56], [278, 1.05], [278, 1.05], [304, 2.33], [304, 2.33], [340, 1.07], [363, 1.63], [363, 1.63], [394, 1.28], [407, 1.23], [436, 1.35], [436, 1.35], [468, 1.06], [501, 1.39], [564, 1.29], [564, 1.29], [583, 1.01], [583, 1.01], [765, 0.88], [776, 0.86]]}, {"at": "q = (0, 1/2, 1/4)", "percent_of_zone": 75.0, "modes_as_cm-1_and_gruneisen_parameter": [[104, 1.5], [105, 1.6], [115, 2.2], [125, 0.6], [147, 1.0], [147, 1.3], [203, 1.25], [216, 1.37], [226, 0.66], [248, 0.62], [259, 1.6], [267, 1.06], [289, 1.72], [298, 0.92], [328, 2.25], [332, 1.22], [357, 2.07], [366, 1.52], [367, 2.1], [388, 1.54], [426, 1.72], [427, 1.6], [460, 1.47], [469, 1.38], [543, 1.04], [564, 0.75], [601, 1.0], [647, 0.68], [763, 0.86], [763, 0.77]]}]}, "measured": ["Measured on ZnTiO3 (R-3): density 5.16 g/cm³."], "structure": {"cell": {"a": 5.083, "c": 13.752}, "sites": [["Zn", "6a", 0, 0, 0], ["Ti", "6a", 0, 0, 0.2204], ["O", "18b", 0.0429, 0.3434, 0.2829]], "relaxed_in": "r²SCAN", "starting_structure": "a calculated one from the Materials Project"}, "ground_state": {"method": "r²SCAN", "program": "dft", "energy_above_hull_meV_per_atom": 35, "magnetic_order": "none"}, "notes_on_the_results": {"notes": ["As a check, a set that samples the zone more coarsely (2 special wavevectors, in supercells of up to 20 atoms) gives a mean coefficient of 7.7 × 10⁻⁶/K and a mean Grüneisen parameter of 1.39, both at 300 K. Along an axis the two sets' coefficients differ by up to 0.2 × 10⁻⁶/K. Both sets were chosen by the learned potentials PET-OMAD and PET-MAD, which give 8.0 and 8.5 × 10⁻⁶/K for the mean coefficient at 300 K, on structures that the potentials relaxed and DFT didn't.", "In the coarser set of wavevectors, the Grüneisen parameters of the groups of modes differ by up to 0.09, and their mean frequencies by up to 2%.", "No mode at these wavevectors has a negative Grüneisen parameter.", "In DFT the crystal has no imaginary mode at the wavevectors that were calculated for these numbers, near the volume that zero-point motion gives it. It is stable throughout the zone in the learned potentials PET-OMAD, PET-MAD and PET-OMat, on structures that the potentials relaxed and DFT didn't.", "A separate calculation of its harmonic spectrum, by frozen waves, found no imaginary mode at its own wavevectors.", "The remaining notes are on the crystal's structure and ground state.", "Another structure of this formula, one from the Materials Project in space group R-3, lies 26 meV per atom below the crystal."]}, "run_times": {"this_property": ["The learned potential PET-OMAD, relaxation, and quasi-harmonic phonons in supercells (10-atom unit cell): 88 s on 4 vCPUs (AMD EPYC).", "The learned potential PET-MAD, relaxation, and quasi-harmonic phonons in supercells (10-atom unit cell): 81 s on 4 vCPUs (AMD EPYC).", "The learned potential PET-OMat, relaxation, and quasi-harmonic phonons in supercells (10-atom unit cell): 88 s on 4 vCPUs (AMD EPYC).", "r²SCAN single point, 78 runs: from 8 s (10 atoms, 6×6×6 k-mesh) to 39 s (20 atoms, 72 k-points) on 4 vCPUs, summing to 32 min.", "r²SCAN single point, 100 runs: from 7 s (20 atoms, 96 k-points) to 58 s (40 atoms, 48 k-points) on 16 vCPUs, summing to 40 min.", "Together these used 13 vCPU-hours."]}}